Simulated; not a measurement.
{"formula": "V3Mn5", "space_group": "Cmmm", "property": "relaxed structure and formation energy", "method": {"name": "r²SCAN", "program": "dft", "known_error": "On magnetic metals in our tests, it missed measured formation enthalpies by 0.08 eV per atom and volumes by 2% on average. Its competing phases and elements may have used any of our builds. Put on one zero, their energies agreed within 0.13 meV per atom in nine of ten, but about one magnetic run in fifty ended in another state."}, "notes": ["A learned potential took the relaxation's first steps, and DFT finished it. No distortion of lower symmetry was looked for, except any that an order of spins or orbitals brings, so the crystal may be unstable against one.", "The hull is built from a list of measured and predicted phases of these elements, in the same method. Most of those were relaxed by a learned potential and then loosely by DFT, which in a few left the potential's cell as it was.", "In our tests the cohesive energies of 22 transition metals missed by 0.4 eV per atom on average, and a compound carries its elements' errors in proportion.", "The states at the Fermi level are averaged over about 0.1 eV.", "A label such as V1 counts that element's sites, in the structure's order.", "The formation energy is relative to bcc V and antiferromagnetic δ-Mn (lower in r²SCAN than its usual form).", "Our list of phases has no other structure of this formula, so none was compared.", "r²SCAN can give a metal moments that are too large, or that the real one lacks, and can choose the wrong order.", "r²SCAN's large moments on V or Mn made several metals' volumes over 5% too large in our tests."], "caution": "Some of these results are doubtful; see the notes after them.", "values": {"formation_energy_eV_per_atom": -0.172, "energy_above_hull_meV_per_atom": 5, "cohesive_energy_eV_per_atom": 3.94, "band_gap_eV": 0.0, "states_at_fermi_level_per_eV_per_atom": 0.33, "unenhanced_sommerfeld_coefficient_mJ_per_K2_per_mol_of_atoms": 0.78, "density_g_per_cm3": 6.41, "volume_Å3_per_atom": 13.85, "magnetic_order": "ferrimagnetic", "kind_of_order_is_decided_in_this_method": false, "net_moment_μB_per_formula_unit": 4.99, "dimensions_of_bonding": 3, "is_polar": false, "nearest_neighbours_Å": {"V–Mn": 2.58, "Mn–Mn": 2.62}, "neighbours": {"V1": "10 Mn (4 at 2.58, 4 at 2.62 and 2 at 3.05 Å) and 4 V at 3.07 Å", "V2": "10 Mn at 2.60 to 2.96 Å and 4 V (2 at 3.05 and 2 at 3.07 Å)", "Mn1": "8 Mn (4 at 2.62 and 4 at 2.66 Å) and 6 V (4 at 2.96 and 2 at 3.05 Å)", "Mn2": "6 V at 2.62 Å and 8 Mn (2 at 2.62, 4 at 3.01 and 2 at 3.05 Å)", "Mn3": "6 V (2 at 2.58, 2 at 2.60 and 2 at 2.65 Å) and 7 Mn (2 at 2.66, 1 at 2.92 and 4 at 3.01 Å)"}, "lowest_mixture_of_other_formulas": [{"formula": "VMn2", "space_group": "I4/mmm", "share_of_atoms": 0.75, "formation_energy_eV_per_atom": -0.161, "structure_is_by_analogy": true}, {"formula": "VMn", "space_group": "Pm-3m", "share_of_atoms": 0.25, "formation_energy_eV_per_atom": -0.224, "structure_is_from": "the Materials Project"}], "energy_above_that_mixture_meV_per_atom": 5}, "structure": {"cell": {"a": 6.096, "b": 8.533, "c": 4.259}, "sites": [["V", "2a", 0, 0, 0], ["V", "4j", 0, 0.2591, 0.5], ["Mn", "2b", 0.5, 0, 0], ["Mn", "4e", 0.25, 0.25, 0], ["Mn", "4h", 0.2398, 0, 0.5]], "relaxed_in": "r²SCAN", "before_relaxation": {"source": "a calculated one from the Alexandria database", "space_group": "Cmmm", "cell": {"a": 5.733, "b": 8.076, "c": 4.053}, "sites": [["V", "2a", 0, 0, 0], ["V", "4j", 0, 0.2552, 0.5], ["Mn", "2b", 0.5, 0, 0], ["Mn", "4e", 0.25, 0.25, 0], ["Mn", "4h", 0.2463, 0, 0.5]]}}, "notes_on_the_results": {"notes": ["The relaxed crystal is itself among the listed phases, one from Alexandria.", "The magnetic order is undecided, since the lowest states are too close to rank with confidence.", "In its magnetic order, a distortion shifts atoms by up to 0.04 Å, which is averaged out in the structure that is given."]}, "run_times": {"relaxation_and_ground_state": ["The learned potential PET-OMat, first guess at the structure, which DFT may not use (8 atoms): 8 s on 4 vCPUs (Intel Xeon).", "r²SCAN single point, 4 runs (8 atoms, spin-polarised): from 81 s (420 k-points, light settings) to 1.9 min (90 k-points) on 4 vCPUs (Intel Xeon), summing to 6.6 min.", "r²SCAN relaxation, 11 runs: from 14 s (8 atoms, 420 k-points, 7 steps) to 84 s (16 atoms, 240 k-points, spin-polarised, 3 steps) on 16 vCPUs, summing to 6.9 min.", "r²SCAN single point, 41 runs (8 atoms, light settings): from 10 s (420 k-points) to 59 s (420 k-points, spin-polarised) on 4 vCPUs (Intel Xeon), summing to 22 min.", "r²SCAN single point, 35 runs (spin-polarised): from 6 s (8 atoms, 420 k-points, light settings) to 1.9 min (16 atoms, 256 k-points, light settings) on 16 vCPUs, summing to 16 min.", "r²SCAN relaxation, 2 runs (16 atoms, spin-polarised): 1.7 min (240 k-points, 8 steps) and 5.4 min (256 k-points, 5 steps) on 16 vCPUs.", "r²SCAN single point with band energies (16 atoms, 384 k-points, bands at 195 k-points, spin-polarised): 2.0 min on 16 vCPUs (Intel Xeon).", "Together these used 10 vCPU-hours."]}}